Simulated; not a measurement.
{"formula": "Pd9AgZn2", "space_group": "P4/mmm", "property": "optical response and colour of a metal", "method": {"name": "r²SCAN", "program": "dft", "known_error": "In our tests on 21 metals, its reflectance near 633 nm missed the measured one by 4 percentage points in the median, but by 19 to 28 in copper, TiN and AuAl₂, and in an earlier test by 38 in VN."}, "notes": ["The spectrum is that of independent particles, without local fields or spin–orbit coupling. The free electrons' damping isn't calculated, but taken as 0.1 eV. The transitions between bands are smeared by 0.1 eV, and their lifetimes, which would smooth peaks and dips, are left out.", "A reflectance is a flat surface's at normal incidence, and the colour is that of its mirror reflection in daylight. They and ε are means over polarisations. The film is free-standing and has that mean ε, and the sunlight is AM1.5G. The sphere is far smaller than the wavelength, and a value for a range is a mean over photon energy.", "The lowest plasmon is taken as the first energy at which ε₁ rises through zero with an ε₂ under 2, or under 5 if that zero is sharp."], "values": {"unscreened_plasma_energy_of_free_electrons_eV": 5.1, "least_unscreened_plasma_energy_over_polarisations_eV": 4.99, "polarisation_of_plasmon_and_onset": "none, as they are those of the mean ε", "lowest_plasmon_eV": null, "interband_onset_eV": null, "reflectance_percent": {"450 nm": 62, "550 nm": 63, "633 nm": 65, "650 nm": 65}, "permittivity_at_633_nm": {"ε1": -10, "ε2": 18}, "interband_ε2": {"0.5 eV": 137, "0.75 eV": 51, "1 eV": 27, "1.25 eV": 22, "1.5 eV": 20, "2 eV": 17, "3 eV": 8.7, "5 eV": 5.1}, "plasmonic_quality_−ε1/ε2_at_633_nm": 0.58, "colour_CIELAB": {"L*": 84, "a*": 1, "b*": 1, "C*": 2}, "sunlight_absorbed_by_an_opaque_piece_percent": 29, "daylight_through_a_10_nm_film_percent": 26, "width_of_hyperbolic_range_eV": 0.0, "absorption_of_a_small_sphere_in_water_um2_per_um3": {"400 to 700 nm": 19, "700 to 1350 nm": 4.2}, "mean_interband_ε2_from_800_to_2500_nm": 41}, "structure": {"cell": {"a": 3.921, "c": 11.57}, "sites": [["Pd", "1a", 0, 0, 0], ["Pd", "2e", 0, 0.5, 0.5], ["Pd", "2g", 0, 0, 0.3364], ["Pd", "4i", 0, 0.5, 0.1739], ["Ag", "1c", 0.5, 0.5, 0], ["Zn", "2h", 0.5, 0.5, 0.3368]], "relaxed_in": "r²SCAN", "starting_structure": "a calculated one from the Alexandria database"}, "ground_state": {"method": "r²SCAN", "program": "dft", "energy_above_hull_meV_per_atom": 27, "magnetic_order": "none"}, "notes_on_the_results": {"notes": ["The free electrons' plasma energy is 5.10 eV (5.2 across c and 5.0 along c). The mean ε₁ first rises through zero at 7.30 eV, but with an ε₂ of 2.6 that is too damped to count as a plasmon. With such a loss a zero counts only if its width is under a fifth of its energy, and this one's width is more than that energy. The mean ε has no plasmon up to 24 eV.", "The mean ε₂ of the transitions between bands is already over 1 at 0.3 eV, the lowest energy that is looked at, so no onset is given.", "The absorption of a small sphere of it in water has no strong, clear peak between 0.5 and 5 eV, but rises to 101 μm² per μm³ by 5 eV. The sphere's plasmon needs ε₁ near −3.5 and a small ε₂.", "From 7.25 eV to 7.32 eV, ε₁ is negative for one polarisation and positive for another. But to count as hyperbolic it has to be larger in size than ε₂ in both, and no such range is 0.05 eV wide. Within that stretch it comes nearest at 7.29 eV, where ε is −0.02 + 2.6i across c and 0.02 + 2.7i along c."]}, "run_times": {"this_property": ["r²SCAN single point with independent-particle optics (12 atoms, 324 k-points, 162-point k-mesh for the optics, 204 bands, k·p interpolation between the k-points): 6.3 min on 4 vCPUs (Intel Xeon)."]}}